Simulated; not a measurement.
{"formula": "Zn2SiO4", "space_group": "Pnma", "property": "core-level shift in X-ray photoemission", "of": {"line": "O 1s", "reference": "IrO₂, in space group 136"}, "method": {"name": "r²SCAN without spin–orbit coupling, with a core electron taken out of one atom in a supercell of 56 atoms, and the valence electrons relaxed (ΔSCF). Our own script subtracts the reference crystal's result", "program": "VASP 6.6.1, with our DFT code and pydefect 0.10.1 for a charged supercell's images", "known_error": "In our tests on 16 lines of oxides with a gap, 11 shifts were 0.4 to 1.5 eV above the measured ones, by 1.1 on average, and the others, which were Ti's and those of the narrow-gap Bi₂O₂Se, were up to 0.8 below them."}, "notes": ["The hole leaves the supercell charged. The screening part includes a correction of +0.76 eV for its periodic images, with the electrons' permittivity of 3.0 that our DFT code gives in r²SCAN.", "Counted from the valence band's top, as the known error's measurements of such crystals are too, a shift tells as much of that top as of the atom's charge. Counted from the Fermi level, as most spectra are, the line would lie higher by up to that top's real distance from the conduction band. The top is r²SCAN's, whose error differs between kinds of state, so a small shift between two crystals with unlike tops may be the functional's.", "The sites of O are numbered as the structure lists them, and a value without a site is the mean over its atoms.", "A positive shift is a higher binding energy than the reference's. The initial-state part is from the level's depth in the ground state, and the screening part is positive where the hole is screened less well than in the reference. Satellites, vibrations and surfaces are left out.", "The level's depth is from the crystal's own cell, and the screening part from two runs of the supercell with the same settings, with the hole and without. There the hole's atom is a species of its own, and the others may have softer PAW files.", "The reference was calculated at its measured structure.", "The remaining notes are on the crystal's structure and ground state.", "The measured crystal that matches it was made under high pressure, and may be only metastable at normal pressure.", "A real form can lie above another if it is made at high pressure or temperature. DFT can also misrank two forms, as r²SCAN puts rutile above anatase, and hcp Co above bcc.", "The gap in r²SCAN is typically 20 to 30% too narrow, by our tests."], "caution": "The crystal's structure or ground state is in some doubt; see the notes after the results.", "structure": {"cell": {"a": 10.279, "b": 6.657, "c": 5.064}, "sites": [["Zn", "8d", 0.156, 0.0004, 0.1755], ["Si", "4c", 0.4079, 0.25, 0.1767], ["O", "4c", 0.0606, 0.25, 0.2383], ["O", "4c", 0.3878, 0.25, 0.8567], ["O", "8d", 0.1629, 0.5497, 0.795]], "relaxed_in": "r²SCAN", "starting_structure": "a measured one from the Crystallography Open Database"}, "values": {"binding_energy_from_the_valence_band_top_eV": 529.21, "binding_energy_shift_eV": -0.79, "initial_state_part_eV": -3.23, "screening_part_eV": 2.44, "binding_energy_from_the_valence_band_top_by_site_eV": {"O1": 529.3, "O2": 529.27, "O3": 529.13}, "binding_energy_shift_by_site_eV": {"O1": -0.7, "O2": -0.73, "O3": -0.87}, "initial_state_part_by_site_eV": {"O1": -3.15, "O2": -3.17, "O3": -3.3}, "screening_part_by_site_eV": {"O1": 2.44, "O2": 2.44, "O3": 2.43}, "counted_from": "the valence band's top", "reference_counted_from": "the Fermi level"}, "ground_state": {"method": "r²SCAN", "program": "our DFT code", "energy_above_hull_meV_per_atom": 14, "magnetic_order": "none"}, "notes_on_the_results": {"notes": ["The remaining notes are on the crystal's structure and ground state.", "The crystal lies 14 meV per atom above another structure of this formula, a measured one (COD 9007627) in space group R-3."]}, "run_times": {"this_property": ["Our DFT code, r²SCAN DFPT permittivity and Born charges with their ground state (28 atoms, 36 k-points, further k-points of its own for the field's response): 27 s on 16 vCPUs (AMD EPYC).", "pydefect, image-charge correction: 2 s on 4 vCPUs (AMD EPYC).", "Its runs, timed or not, include those on its reference."]}}